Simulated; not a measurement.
{"series": "Knocking the modifier's own atom off bare Si(100), with buckled dimers (p(2×2)), along the normal (16 in the cell, or 13.5 per nm²)", "what_changes": "the modifier, and with it the site", "about": "These values are gathered from the members' own records, and the series may have further members that aren't given here. A pair of members is compared in the methods that have both. The methods disagree on it if two put it in opposite orders, each by more than any stated margin, and it's otherwise too close to tell if one is within that margin. Signs are counted likewise. A percentage is null where the mean size is within the margin. Agreement between methods doesn't show that they're right.", "quantities": [{"quantity": "the least kick that takes it off, in eV", "methods_and_checks": ["Molecular dynamics in r²SCAN in VASP, on few k-points, with each threshold found to within 3%. Where surfaces are compared, each has one site, chosen for its few bonds to the host, and beside a foreign atom if any is. It needn't be the easiest site. A group's atoms all get the same velocity, and the threshold for a recoil of just one of them could be quite different. A sample was searched again in other functionals. Three thresholds in r²SCAN were checked against electron-beam damage. A threshold's largest part is the energy to free an atom, which was checked by 24 elements' cohesive energies, without zero-point or spin–orbit terms. In r²SCAN those are a mean of 0.36 eV (6%) off, and the differences between elements 0.51 eV (25%), of which 94% have the right sign. The three thresholds meet the marks that were set beforehand, but those differences miss theirs, of 20%, so a comparison between elemental solids is rough."], "members": [{"member": "added Br: Br from atom 83, with 1 bond to Si", "r²SCAN": 5.34}, {"member": "added Cl: Cl from atom 86, with 1 bond to Si", "r²SCAN": 5.6}, {"member": "added F: F from atom 75, with 1 bond to Si", "r²SCAN": 7.43}, {"member": "added H: H from atom 80, with 1 bond to Si", "r²SCAN": 4.18}]}, {"quantity": "the frozen removal energy, in eV", "methods_and_checks": ["In VASP, on few k-points. The energy to take the kicked atoms far away with every atom frozen, theirs and the slab's, as single points on the r²SCAN structure. The slab and the free atoms are each neutral, and each the lowest that a few starting spins led to. The other methods start from r²SCAN's electronic states, and only rVV10 has long-range dispersion. Nothing relaxes, so it's more than a desorption energy. It can't be measured."], "members": [{"member": "added Br: Br from atom 83, with 1 bond to Si", "r²SCAN": 3.62, "r²SCAN+rVV10": 3.72, "PBEsol": 3.83, "RPBE": 3.24, "HSE06": 3.56}, {"member": "added Cl: Cl from atom 86, with 1 bond to Si", "r²SCAN": 4.35, "r²SCAN+rVV10": 4.43, "PBEsol": 4.61, "RPBE": 4.05, "HSE06": 4.34}, {"member": "added F: F from atom 75, with 1 bond to Si", "r²SCAN": 5.76, "r²SCAN+rVV10": 5.81, "PBEsol": 6.1, "RPBE": 5.5, "HSE06": 5.63}, {"member": "added H: H from atom 80, with 1 bond to Si", "r²SCAN": 3.83, "r²SCAN+rVV10": 3.83, "PBEsol": 3.85, "RPBE": 3.69, "HSE06": 3.81}], "agreement": {"margin": 0.1, "all methods": {"on_each_member's_sign": {"agree": 4, "disagree": 0}, "on_each_pair's_order": {"agree": 5, "disagree": 0, "too_close_to_tell": 1}}, "r²SCAN+rVV10 against r²SCAN": {"on_each_member's_sign": {"agree": 4, "disagree": 0}, "on_each_pair's_order": {"agree": 6, "disagree": 0}, "mean_difference": 0.0575, "mean_absolute_difference_as_percent_of_the_mean_size": 1.3, "mean_absolute_difference_in_changes_between_members_as_percent_of_their_mean_size": 4.8}, "PBEsol against r²SCAN": {"on_each_member's_sign": {"agree": 4, "disagree": 0}, "on_each_pair's_order": {"agree": 5, "disagree": 0, "too_close_to_tell": 1}, "mean_difference": 0.208, "mean_absolute_difference_as_percent_of_the_mean_size": 4.7, "mean_absolute_difference_in_changes_between_members_as_percent_of_their_mean_size": 14.6}, "RPBE against r²SCAN": {"on_each_member's_sign": {"agree": 4, "disagree": 0}, "on_each_pair's_order": {"agree": 6, "disagree": 0}, "mean_difference": -0.27, "mean_absolute_difference_as_percent_of_the_mean_size": 6.2, "mean_absolute_difference_in_changes_between_members_as_percent_of_their_mean_size": 11.0}, "HSE06 against r²SCAN": {"on_each_member's_sign": {"agree": 4, "disagree": 0}, "on_each_pair's_order": {"agree": 6, "disagree": 0}, "mean_difference": -0.055, "mean_absolute_difference_as_percent_of_the_mean_size": 1.3, "mean_absolute_difference_in_changes_between_members_as_percent_of_their_mean_size": 5.8}}}]}